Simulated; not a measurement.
{"formula": "La2O3", "space_group": "Ia-3", "property": "a dopant's or impurity's charge states, levels and formation energy", "of": {"defect": "interstitial Cl"}, "series": ["Guests between the atoms in La2O3 (Ia-3)", "Cl between the atoms in different crystals"], "results": {"r²SCAN": {"method": {"name": "r²SCAN supercell at one k-point, searched from several starting structures in PBEsol, with more supplied afterwards, corrected for its size, and set against HSE06's band edges, with the energies of the states that are stable or nearly so from a larger supercell of 160 atoms", "program": "VASP 6.6.1 for the supercells and the alignment of the band edges, and our DFT code for the host's permittivities, gap in HSE06 and competing phases, with our own scripts for the search, the relaxations and the size correction", "known_error": "As it's run here, against 10 measured levels of interstitials (all in Si or Ge), this method was 0.08 eV off on average, or 7% of the gap (18% at worst), where guessing mid-gap is 27% off. Any that it didn't find in the gap (2) count as at its edge. That passed our mark. The tests of the method as it's run here weren't blind: the calculation, and our rules for which values count, were refined after results on those cases had been seen, though nothing was fitted to them. Formation energies were checked only for 8 interstitial 3d metals in Si, and were 0.43 eV (16%) from measured ones on average, and mostly too low.", "formation_energies": "They are VASP's, all lowered by 0.01 eV, which is our DFT code's difference from it on single points at a charge of −1, each with its own elements. That is because VASP's PAW files here are lighter."}, "values": {"host_band_gap_in_HSE06_eV": 4.92, "stable_charges": [1, -1], "transition_levels": [{"charges": "+1/-1", "above_valence_band_eV": 1.53, "below_conduction_band_eV": 3.39}], "formation_energy_with_fermi_level_at_valence_band_top_eV": {"+2": 1.46, "+1": 1.26, "0": 3.2, "-1": 4.32}, "formation_energy_with_fermi_level_in_mid_gap_eV": 1.86, "growth_for_these_energies": {"favours_the_defect": "most", "chemical_potentials_from_elements_at_0_K_eV": {"Cl": -1.88}, "in_equilibrium_with": ["O₂ gas at 1000 K and 1 bar", "solid LaOCl from the Materials Project"]}, "capture_of_a_carrier": {"charge_before": 0, "captures": "electron", "zero_phonon_line_eV": 3.8, "relaxation_energy_eV": 1.11, "mean_phonon_energy_meV": 42, "huang_rhys_factor": 26.4, "classical_barrier_to_nonradiative_capture_eV": 1.64, "emission_peak_if_radiative_eV": 2.69, "emission_width_at_300_K_eV": 0.62}, "further_charges_may_be_stable": true}, "bader_charges": {"method": "Bader's partition of r²SCAN's density in our DFT code, on VASP's structures and spins, in units of e. They are usually much smaller than formal charges.", "by_the_cell's_charge": {"+1": {"guest": -0.76, "nearest_neighbours": [{"element": "La", "count": 4, "mean_charge": 2.08, "in_the_perfect_crystal": 2.1}, {"element": "O", "count": 3, "mean_charge": -0.96, "in_the_perfect_crystal": -1.4}]}, "−1": {"guest": -0.75, "nearest_neighbours": [{"element": "La", "count": 4, "mean_charge": 2.08, "in_the_perfect_crystal": 2.1}, {"element": "O", "count": 3, "mean_charge": -1.38, "in_the_perfect_crystal": -1.4}]}}}, "second_code": {"method": "Our DFT code repeated the stable states in r²SCAN as single points on VASP's structures and spins, with its own PAW files and its own energies of the elements. It then searched each for a lower electronic state, with the spin free and the atoms held. The structures, the band edges, any change in a larger supercell and any hydrogen-like estimate are taken from the first calculation, so those aren't checked.", "levels_above_valence_band": {"(+1/−1)": {"VASP_eV": 1.53, "dft_eV": 1.54, "difference_as_percent_of_the_gap": 0.3}}, "formation_energy_from_the_elements_in_mid_gap": {"VASP_eV": -0.01, "dft_eV": -0.02}, "search_by_charge": {"+1": "It found no state more than 0.05 eV lower.", "−1": "It found no state more than 0.05 eV lower."}}}, "HSE06": {"method": {"name": "HSE06 supercell at one k-point, with the atoms relaxed from where r²SCAN left them after a search in PBEsol, and also from where the other hybrid did, and from the structures that were supplied afterwards, and corrected for its size, with r²SCAN's changes of energy in a larger supercell of 160 atoms", "program": "Our DFT code, after the semilocal runs in VASP 6.6.1, with our own scripts for the search, the relaxations and the size correction", "known_error": "As it's run here, against 9 measured levels of interstitials (all in Si or Ge), this method was 0.13 eV off on average, or 12% of the gap (28% at worst), where guessing mid-gap is 26% off. Any that it didn't find in the gap (2) count as at its edge. That missed our pass mark, since it lacked over a fifth of the levels. It gave no value for 1 more. The tests of the method as it's run here weren't blind: the calculation, and our rules for which values count, were refined after results on those cases had been seen, though nothing was fitted to them."}, "values": {"host_band_gap_eV": 4.94, "stable_charges": [1, -1], "further_charges_may_be_stable": true, "transition_levels": [{"charges": "+1/-1", "above_valence_band_eV": 1.7, "below_conduction_band_eV": 3.24}]}}, "DD-RSH-CAM": {"method": {"name": "DD-RSH-CAM supercell at one k-point, with the atoms relaxed from where r²SCAN left them after a search in PBEsol, and also from where the other hybrid did, and from the structures that were supplied afterwards, and corrected for its size, with r²SCAN's changes of energy in a larger supercell of 160 atoms", "program": "Our DFT code, after the semilocal runs in VASP 6.6.1, with our own scripts for the search, the relaxations and the size correction", "known_error": "As it's run here, against 9 measured levels of interstitials (all in Si or Ge), this method was 0.23 eV off on average, or 20% of the gap (54% at worst), and mostly too high, where guessing mid-gap is 26% off. Any that it didn't find in the gap (2) count as at its edge. That missed our pass mark, since it lacked over a fifth of the levels. It gave no value for 1 more. The tests of the method as it's run here weren't blind: the calculation, and our rules for which values count, were refined after results on those cases had been seen, though nothing was fitted to them."}, "values": {"host_band_gap_eV": 6.22, "stable_charges": [1, -1], "further_charges_may_be_stable": true, "transition_levels": [{"charges": "+1/-1", "above_valence_band_eV": 2.72, "below_conduction_band_eV": 3.49}]}}}, "agreement": "The functionals r²SCAN, HSE06 and DD-RSH-CAM agree that this defect can turn positive (a donor level) or negative (an acceptor level), and that it is stable at a charge of +1 and −1. A level counts here however deep it is, and needn't dope the crystal. Further charges may be stable in each. The one level that can be compared is (+1/−1): r²SCAN, HSE06 and DD-RSH-CAM put it 31%, 34% and 44% of the way up their gaps, and differ by 13% of the gap. These results aren't independent: they share the structures that were supplied, the hybrids otherwise start from r²SCAN's structures and spins, or from each other's, and try no other charge, and r²SCAN takes HSE06's band edges. At a charge of +3 their spins differ, with a net moment of 0 μB in r²SCAN, 2 μB in HSE06 and 2 μB in DD-RSH-CAM.", "formation_energy_from_the_elements_in_mid_gap": {"about": "The guest comes from its element at 0 K, and any atom that it replaces returns to its own, so no compound limits their chemical potentials. The Fermi level is in the middle of HSE06's gap, and each method has its own lowest charge there. The elements have r²SCAN's structures and magnetic orders in each method, but for weak moments and moves worth under 0.05 eV, and any change that r²SCAN found in a larger supercell is added in each. Unless it's noted otherwise, the r²SCAN and rev-vdW-DF2 values are VASP's, shifted by our DFT code's difference from it on single points in r²SCAN. The HSE06 value comes from the same code and supercells as its levels, with no dispersion forces. The rev-vdW-DF2 value comes from single points in VASP on r²SCAN's structures and spins, at each charge within 0.5 eV of the lowest in r²SCAN. HSE06's and rev-vdW-DF2's formation energies haven't been checked against measurements.", "r²SCAN": {"program": "VASP, shifted towards our DFT code", "charge": -1, "energy_eV": -0.02}, "HSE06": {"program": "our DFT code", "charge": -1, "energy_eV": 0.29, "by_charge_with_fermi_level_at_valence_band_top_eV": {"+1": -0.65, "−1": 2.76}}, "rev-vdW-DF2": {"program": "VASP, shifted towards our DFT code", "charge": -1, "energy_eV": -0.22}, "agreement": {"on_the_sign": "they disagree", "spread_eV": 0.51, "spread_as_percent_of_the_mean_size": 289}}, "explaining_quantities": {"about": "These are for the first supercell, and the charges that came out stable, except those whose energy is only an estimate. Each functional relaxes from the last one's structure, and stops once it's predicted to gain under 8 meV more (16 in r²SCAN, after its first step), so distances may be a few hundredths of an Å off its own minimum, or still the last one's. One k-point can split bonds that should be equal, by as much as 6% for a soft centre in a narrow gap, and so a splitting of that size doesn't show a real distortion. A guest's move off its site may be false too. Orbitals are Kohn–Sham ones at the supercell's one k-point, which misses the band edges, and count from that functional's own valence-band top with no correction for the cell's charge, so they aren't transition levels. The nearest atoms needn't all be bonded.", "host_band_edges_on_r²SCAN's_structure_with_the_mean_potentials_aligned": {"r²SCAN": {"valence_band_top_eV": 0.0, "conduction_band_bottom_eV": 3.9}, "HSE06": {"valence_band_top_eV": -0.68, "conduction_band_bottom_eV": 4.25}}, "host_static_permittivity_in_r²SCAN_principal_values": [17.3, 17.3, 17.3], "r²SCAN": {"moments_and_shares": "within VASP's atomic spheres", "by_charge": {"+1": {"nearest_atoms_Å": {"La": [2.71, 2.75, 2.81, 3.1], "O": [2.97, 3.04, 3.19, 3.35, 3.37]}, "largest_move_of_a_host_atom_Å": 2.84, "the_cell's_moment_μB": 0, "highest_filled_orbital": {"eV": -0.09, "percent_on_the_guest": 0}, "lowest_empty_orbital": {"eV": 4.05, "percent_on_the_guest": 0}}, "-1": {"nearest_atoms_Å": {"La": [2.62, 2.66, 2.92, 2.95], "O": [2.91, 3.08, 3.16, 3.27]}, "largest_move_of_a_host_atom_Å": 2.57, "the_cell's_moment_μB": 0, "highest_filled_orbital": {"eV": 0.13, "percent_on_the_guest": 2}, "lowest_empty_orbital": {"eV": 4.1, "percent_on_the_guest": 0}}}}, "HSE06": {"moments_and_shares": "Hirshfeld's and Voronoi's, in our DFT code", "by_charge": {"+3": {"is_settled": false, "nearest_atoms_Å": {"La": [2.74, 2.75, 2.81, 3.08], "O": [3.01, 3.12, 3.2, 3.29, 3.31, 3.36]}, "largest_move_of_a_host_atom_Å": 3.0, "the_cell's_moment_μB": 2, "moment_on_the_guest_μB": 0.0, "highest_filled_orbital": {"eV": -0.11, "percent_on_the_guest": 0}, "lowest_empty_orbital": {"eV": 1.29, "percent_on_the_guest": 0}}, "+2": {"is_settled": false, "nearest_atoms_Å": {"La": [2.7, 2.76, 2.8, 3.08], "O": [2.98, 3.08, 3.15, 3.34]}, "largest_move_of_a_host_atom_Å": 2.88, "the_cell's_moment_μB": 1, "moment_on_the_guest_μB": 0.0, "highest_filled_orbital": {"eV": -0.1, "percent_on_the_guest": 0}, "lowest_empty_orbital": {"eV": 1.33, "percent_on_the_guest": 0}}, "+1": {"nearest_atoms_Å": {"La": [2.71, 2.76, 2.8, 3.08], "O": [2.96, 3.06, 3.2, 3.35]}, "largest_move_of_a_host_atom_Å": 2.84, "the_cell's_moment_μB": 0, "highest_filled_orbital": {"eV": -0.09, "percent_on_the_guest": 0}, "lowest_empty_orbital": {"eV": 5.13, "percent_on_the_guest": 1}}, "-1": {"nearest_atoms_Å": {"La": [2.62, 2.65, 2.91, 2.94], "O": [2.9, 3.07, 3.16, 3.25]}, "largest_move_of_a_host_atom_Å": 2.57, "the_cell's_moment_μB": 0, "highest_filled_orbital": {"eV": 0.09, "percent_on_the_guest": 2}, "lowest_empty_orbital": {"eV": 5.16, "percent_on_the_guest": 1}}}}, "DD-RSH-CAM": {"moments_and_shares": "Hirshfeld's and Voronoi's, in our DFT code", "by_charge": {"+3": {"is_settled": false, "nearest_atoms_Å": {"La": [2.75, 2.75, 2.81, 3.08], "O": [3.05, 3.13, 3.26, 3.29, 3.33, 3.37]}, "largest_move_of_a_host_atom_Å": 3.07, "the_cell's_moment_μB": 2, "moment_on_the_guest_μB": 0.0, "highest_filled_orbital": {"eV": -0.11, "percent_on_the_guest": 0}, "lowest_empty_orbital": {"eV": 3.65, "percent_on_the_guest": 0}}, "+2": {"is_settled": false, "nearest_atoms_Å": {"La": [2.7, 2.76, 2.8, 3.08], "O": [2.98, 3.08, 3.18, 3.33]}, "largest_move_of_a_host_atom_Å": 2.9, "the_cell's_moment_μB": 1, "moment_on_the_guest_μB": 0.0, "highest_filled_orbital": {"eV": -0.11, "percent_on_the_guest": 0}, "lowest_empty_orbital": {"eV": 3.72, "percent_on_the_guest": 0}}, "+1": {"nearest_atoms_Å": {"La": [2.69, 2.76, 2.81, 3.09], "O": [2.95, 3.06, 3.21, 3.34]}, "largest_move_of_a_host_atom_Å": 2.83, "the_cell's_moment_μB": 0, "highest_filled_orbital": {"eV": -0.11, "percent_on_the_guest": 0}, "lowest_empty_orbital": {"eV": 6.43, "percent_on_the_guest": 1}}, "-1": {"nearest_atoms_Å": {"La": [2.62, 2.65, 2.91, 2.93], "O": [2.89, 3.07, 3.16, 3.25]}, "largest_move_of_a_host_atom_Å": 2.58, "the_cell's_moment_μB": 0, "highest_filled_orbital": {"eV": 0.07, "percent_on_the_guest": 2}, "lowest_empty_orbital": {"eV": 6.46, "percent_on_the_guest": 1}}}}}, "structure": {"host": {"relaxed_in": "r²SCAN", "relaxed_by": "our DFT code", "cell": {"a": 11.379}, "sites": [["La", "8a", 0, 0, 0], ["La", "24d", 0.2789, 0, 0.25], ["O", "48e", 0.102, 0.1393, 0.6285]], "starting_structure": "a calculated one from the Materials Project"}, "defect_in_r²SCAN": {"supercell_vectors_Å": [[0.0, 0.0, -11.379], [0.0, 11.379, 0.0], [11.379, 0.0, 0.0]], "the_16_nearest_atoms_from_the_guest_by_charge_Å": {"+1": [["La", 1.03, -2.27, -1.06], ["La", 0.6, 1.47, 2.25], ["La", -2.24, 1.36, -1.01], ["O", -1.7, 2.1, 1.22], ["O", 2.15, -0.37, -2.12], ["La", -2.03, -1.65, 1.66], ["O", -0.74, 3.04, 0.59], ["O", -0.5, -3.25, 0.66], ["O", 2.23, 2.41, 0.72], ["O", -0.8, -0.3, 3.28], ["O", -0.58, 2.39, -2.49], ["O", -3.46, -0.03, 0.67], ["O", -0.82, -2.94, -2.4], ["O", 2.22, 0.11, 3.24], ["La", 3.66, 1.15, -0.87], ["O", -3.18, -0.32, -2.35]], "-1": [["La", 1.84, 1.81, 0.49], ["La", -1.8, -1.91, 0.45], ["O", -2.71, -0.2, -1.03], ["La", 1.47, -1.5, -2.03], ["La", -1.28, 1.34, -2.3], ["O", 2.86, 0.28, -1.11], ["O", 0.3, 3.0, -0.95], ["O", -0.12, -3.08, -1.11], ["O", -2.71, -0.17, 1.84], ["O", 2.62, -0.02, 1.98], ["O", 0.12, 2.63, 2.1], ["O", 0.23, -2.74, 2.0], ["O", 0.22, -0.2, -3.61], ["La", -1.7, 1.37, 3.31], ["O", -2.8, 2.7, -1.12], ["La", 1.4, -1.4, 3.62]]}}}, "notes": {"on all the methods": ["Charges from +3 to −1 were calculated, in a supercell of 80 atoms whose images lie 11.4 Å apart. There, at one mean-value k-point, away from Γ, VASP relaxed 84 defect structures with PBEsol, and then, with r²SCAN, the best at each charge that the defect held. A relaxation stops, often at its first step in the second functional, once it is predicted to gain under 4 meV more in the first or 8 meV in the second (16 after its first step), and that gain is counted. One that runs out of steps may have up to 50 meV left. The size correction (after Kumagai and Oba) uses a static permittivity of 17.3. Of the structures in PBEsol, 48 began from random places, at charges of +2, +1, 0 and −1, and three of these came to no usable end. Where PBEsol left other forms near the best there, the lowest few were relaxed in r²SCAN too. Last, eight in PBEsol began from the best structure of a nearby charge. That stage, with its finds carried to nearby charges, lowered the first supercell's own state by 0.39 eV at 0 and 0.14 eV at −1. Since the first supercell's size can decide between close structures, one more of them, at a charge of +1, was relaxed in r²SCAN in a larger one too. No clearly lower state came of that. After all that, three more structures were supplied, since other runs of ours suggested a lower state or a further stable charge. At +3, +2 and +1 there were three that we had reached by relaxations, at this charge or others, from a starting structure with the guest in a host atom's place and that atom beside it. Each was relaxed in r²SCAN in the first supercell and, if it was sound there, in the larger one, which decides. That lowered r²SCAN's own state by 0.32 eV at +2 and 0.63 eV at +1. At +3 it came to no usable end in r²SCAN. Each form that we had reached so was also tried in PBEsol at any nearby charge where it seemed promising, and only the best were supplied.", "But for what was supplied, only its likeliest places and some random ones were calculated, so a lower one may have been missed.", "A guest that takes a host atom's site, and leaves that atom between the others, can count as this defect too, but the search often misses such forms. The values aren't compared with those of the two as separate defects, which may cost less.", "Only the nearest neighbours are listed, so longer bonds may be left out.", "Every value leaves out spin–orbit coupling, which in r²SCAN hardly changes the host's gap.", "The host was relaxed with its symmetry kept. On a coarser k-mesh that both codes took, VASP's gap with the supercell's PAW files differs from our DFT code's in HSE06 by +0.018 eV (+0.4%), and in DD-RSH-CAM by −0.001 eV (+0.0%).", "DD-RSH-CAM's share of exact exchange comes from the electronic permittivity in r²SCAN, and wasn't made self-consistent. Fitted to the screening in the random-phase approximation on r²SCAN's bands, its inverse range is 1.35 Å⁻¹.", "The search can still miss a lower structure. In 91 settled defects of a random sample, twelve further random starting structures at each charge that they held lowered the least energy at some Fermi level by over 0.1 eV in 11, in r²SCAN's first supercell. The median of those falls was 0.4 eV (17% of the gap), and the largest 1.9 eV. Counting unstable charges too, 27 of 424 states fell by over 0.1 eV. This record's values include no such further random structures.", "At a charge of 0 and −1, the stage with random starts replaced the search's earlier state, for a gain of under 0.5 eV. That earlier state didn't go on to any larger supercell or hybrid, where it could be the lower. ", "To scale any error here, 0.1 eV is 2% of this crystal's gap in HSE06. The tests and other runs of ours that the methods' notes cite mostly used earlier builds of the programs."], "on r²SCAN": ["At a charge of +3, HSE06's search found another spin lower, by up to 1.03 eV. That may not have been run or counted in r²SCAN, so its energy there may be too high, and a level wrong or missing.", "Aligned by the mean electrostatic potential, HSE06's valence-band top lies 0.67 eV below r²SCAN's, and its conduction-band bottom 0.35 eV above r²SCAN's, whose gap is 3.90 eV with the supercell's settings. Unless it is said below, a deep level stays put while those edges move, so its depth changes by that edge's shift.", "With r²SCAN, VASP also relaxed the states that are stable or nearly so in a larger supercell, of 160 atoms whose images lie 16.1 Å apart, and corrected them likewise. That changed their energies by −0.08 eV at +2, −0.04 eV at +1, −0.05 eV at 0 and −0.02 eV at −1. The results include those changes, while the structures and the relaxation that follows a capture are the first cell's. Any other charge takes the change of the nearest one that was repeated. Counting from the valence-band top, the first cell alone gave (+1/−1) at 1.52 eV.", "The level (+1/−1) takes more than one electron at once (negative U), and there the charge 0 lies 0.41 eV higher.", "At a charge of −1, it has 4 La at 2.62 to 2.95 Å and 3 O at 2.91 to 3.16 Å, and one O atom has moved 2.6 Å away from it. At a charge of +1, it has 4 La at 2.71 to 3.10 Å and 3 O at 2.97 to 3.19 Å, and one O atom has moved 2.8 Å away from it, and two O have formed a bond of 1.48 Å.", "From its element at 0 K, whatever else that would form, it costs 1.88 eV less.", "At a charge of 0 the defect can capture an electron from the conduction-band bottom, which frees 3.80 eV. The atoms then move, by 3.3 amu^½ Å in mass-weighted distance, and give 1.11 eV to phonons, so the emission peaks at 2.69 eV. Of that relaxation, 0.32 eV is the correction for the cell's size, mostly for the ions' polarisation beyond it. The motion and its forces are only those within the cell. By the forces that set off that motion, the phonons' mean energy is 42 meV, and so the Huang–Rhys factor is 26. That makes the band 0.51 eV wide at half its height in the cold, and 0.62 eV at 300 K. The two states' parabolas cross 1.6 eV up, which is the classical barrier to capture without light. Any error in HSE06's gap passes into these energies. This capture is at the level (0/−1), 1.12 eV above the valence-band top and 3.80 eV below the conduction-band bottom. That isn't among the levels above, since the state at a charge of 0 misses being stable by 0.41 eV where it comes nearest. In that state, with one unpaired electron and 65% of the atoms' spin on one O, it has 4 La at 2.65 to 2.95 Å and 4 O at 2.79 to 3.17 Å, and one O atom has moved 2.5 Å away from it. Stiff modes rule the phonons' mean energy, so the Huang–Rhys factor is a lower bound. In our tests of an earlier version of this method in GaN, emission peaks were 0.15 to 0.9 eV too low, or 4 to 26% of its gap.", "Much of the conduction-band bottom lies on La, whose 4f levels r²SCAN misplaces, so the defect's levels are less sure than usual.", "With the Fermi level at the valence-band top, the formation energy is 2.90 eV at a charge of +3. By these runs that charge is never stable, and in a larger cell the defect may not keep it.", "Cl₂ and O₂ are taken as no richer than at 1000 K and 1 bar, and all else is at 0 K. With the Fermi level less than 0.60 eV below the conduction-band bottom its energy is below zero, so it would form until it had pushed the Fermi level back.", "At a charge of +2, where it isn't stable, the last carriers may be the band's own, which only so small a cell holds near the defect. HSE06 often makes so wide a gap too narrow, by a few tenths of an eV or, in the widest, by over 2 eV, so levels may lie further from one edge or both than is given, and one just inside the true gap may be missed. The edges' error also passes into the formation energies of charged states, and of those with a shallow or localised carrier.", "The chemical potentials rest on energies at 0 K in r²SCAN, by our DFT code, of the elements, the host and any competing phases, each relaxed within its symmetry and searched for lower magnetic states in small cells. Those phases were picked from lists of known and predicted crystals by earlier calculations and learned potentials' estimates, so one may have been missed. Unmeasured cells that seem to be only the host with a little of the guest weren't counted.", "Between the charges +1 and −1 this Cl's Bader charge changes by only 0.01 e, so the carriers that make that difference probably lie mostly on the host's atoms.", "At a charge of +1 and −1 it has in effect taken one O's site in the first supercell, so the atom without a site is the host's."], "on HSE06": ["Our DFT code then relaxed the perfect cell and nine of the defect's structures in HSE06, on the same lattice. The perfect cell's atoms moved by up to 0.01 Å, which gained 0.01 eV, and the defect's structures were given the same moves beforehand. The valence-band top and the gap of 4.94 eV are HSE06's by our DFT code for the crystal's own cell, whose atoms were relaxed likewise, but on a k-mesh and with its symmetry kept. That widened the gap by 0.02 eV.", "A charge of +3 isn't counted, since its last carriers may belong to the host, and stay near the defect only in so small a cell. But it may be a real state of the defect.", "At a charge of +2 the last holes include some on the host's atoms, up to 5.3 Å from the guest. Where we could compare them in other crystals, most such distant holes were hardly deeper, if at all, than one that is trapped in the perfect crystal. So that charge isn't counted. Whether a charge more positive than +1 is stable isn't known.", "At each structure's end our DFT code searched for a lower electronic state, with the net spin free. The atoms were held in that search, so it can miss a state that is lower only once they have moved. At a charge of +3 the state that counts is that search's, with two unpaired electrons, and lies 1.03 eV below the state with no net spin from which the search began, which is part of its gain on relaxing.", "At a charge of 0 the defect was also relaxed from the structure and spin that it has in DD-RSH-CAM, which gave no clearly lower state that it holds tightly. Last, this hybrid relaxed the defect straight from each supplied structure. At +3, +2 and +1 that gave the state that counts, whose gain on relaxing is from there.", "With r²SCAN, VASP also relaxed the states that are stable or nearly so in a larger supercell, of 160 atoms whose images lie 16.1 Å apart, and corrected them likewise. That changed their energies by −0.08 eV at +2, −0.04 eV at +1, −0.05 eV at 0 and −0.02 eV at −1. HSE06 wasn't run in that cell, and its energies at those charges are given the same changes. Any other charge takes the change of the nearest one that was repeated.", "As the Fermi level rises through the gap, the defect's charge seems to go from +3 to +2, then +1, then −1. (+3/+2) isn't settled, and came out 0.14 eV above the valence-band top and 4.80 eV below the conduction-band bottom. (+2/+1) isn't settled, and came out 0.23 eV above the valence-band top and 4.71 eV below the conduction-band bottom. (+1/−1) lies 1.70 eV above the valence-band top and 3.24 eV below the conduction-band bottom. It takes more than one electron at once (negative U), and there the charge 0 lies 0.62 eV higher.", "Counting from the valence-band top, the study from r²SCAN's energies, in HSE06's gap of 4.92 eV on r²SCAN's structure, has (+1/−1) at 1.53 eV.", "At a charge of −1, it has 4 La at 2.62 to 2.94 Å and 3 O at 2.90 to 3.16 Å, and one O atom has moved 2.6 Å away from it. At a charge of +1, it has 4 La at 2.71 to 3.08 Å and 3 O at 2.96 to 3.20 Å, and one O atom has moved 2.8 Å away from it, and two O have formed a bond of 1.46 Å. At a charge of +2, with one unpaired electron and 74% of the atoms' spin on one O, it has 4 La at 2.70 to 3.08 Å and 3 O at 2.98 to 3.15 Å, and one O atom has moved 2.9 Å away from it, and two O have formed a bond of 1.43 Å. At a charge of +3, with two unpaired electrons and 86% of the atoms' spin on three O, it has 4 La at 2.74 to 3.08 Å and 5 O at 3.01 to 3.31 Å, and one O atom has moved 3.0 Å away from it, and two O have formed a bond of 1.31 Å.", "The defect's own relaxation in HSE06 gained 1.17 eV at +3, 0.20 eV at +2, 0.03 eV at +1, 0.03 eV at 0 and 0.02 eV at −1.", "Much of the conduction-band bottom lies on La, whose 4f levels r²SCAN misplaces, so the defect's levels are less sure than usual. That near the valence-band top, and at so high a charge, (+3/+2) and (+2/+1) may not lie in the gap at all, given the error of the correction for the cell's size. The study stops at a charge of +3, though the defect may have more electrons to lose. So a level may be missing where the Fermi level is low.", "HSE06 often makes so wide a gap too narrow, by a few tenths of an eV or, in the widest, by over 2 eV, so levels may lie further from one edge or both than is given, and one just inside the true gap may be missed.", "The search can miss holes that are trapped on separate anions, and the hybrid was given a further start for them only where its notes say so, on one choice of atoms. So a state with several holes may lie lower than any here, by some tenths of an eV or more, which would move or add levels on the valence band's side.", "At a charge of +3, +2, +1 and −1 it has in effect taken one O's site in the first supercell, so the atom without a site is the host's."], "on DD-RSH-CAM": ["Our DFT code then relaxed the perfect cell and nine of the defect's structures in DD-RSH-CAM, on the same lattice. The perfect cell's atoms moved by up to 0.01 Å, which gained 0.02 eV, and the defect's structures were given the same moves beforehand. The valence-band top and the gap of 6.22 eV are DD-RSH-CAM's by our DFT code for the crystal's own cell, whose atoms were relaxed likewise, but on a k-mesh and with its symmetry kept. That widened the gap by 0.03 eV. DD-RSH-CAM's share of exact exchange falls from 100% at short range to 25% at long range, which is the inverse of the crystal's electronic permittivity, and is half way between at 0.4 Å.", "A charge of +3 isn't counted, since its last carriers may belong to the host, and stay near the defect only in so small a cell. But it may be a real state of the defect.", "At a charge of +2 the last holes include some on the host's atoms, up to 5.2 Å from the guest. Where we could compare them in other crystals, most such distant holes were hardly deeper, if at all, than one that is trapped in the perfect crystal. So that charge isn't counted. Whether a charge more positive than +1 is stable isn't known.", "At each structure's end our DFT code searched for a lower electronic state, with the net spin free. The atoms were held in that search, so it can miss a state that is lower only once they have moved. At a charge of +3 the state that counts is that search's, with two unpaired electrons, and lies 2.01 eV below the state with no net spin from which the search began, which is part of its gain on relaxing.", "At a charge of 0 the defect was also relaxed from the structure and spin that it has in HSE06, which gave no clearly lower state that it holds tightly. Last, this hybrid relaxed the defect straight from each supplied structure. At +3, +2 and +1 that gave the state that counts, whose gain on relaxing is from there.", "With r²SCAN, VASP also relaxed the states that are stable or nearly so in a larger supercell, of 160 atoms whose images lie 16.1 Å apart, and corrected them likewise. That changed their energies by −0.08 eV at +2, −0.04 eV at +1, −0.05 eV at 0 and −0.02 eV at −1. DD-RSH-CAM wasn't run in that cell, and its energies at those charges are given the same changes. Any other charge takes the change of the nearest one that was repeated.", "As the Fermi level rises through the gap, the defect's charge seems to go from +3 to +2, then +1, then −1. (+3/+2) isn't settled, and came out 1.20 eV above the valence-band top and 5.02 eV below the conduction-band bottom. (+2/+1) isn't settled, and came out 1.42 eV above the valence-band top and 4.80 eV below the conduction-band bottom. (+1/−1) lies 2.72 eV above the valence-band top and 3.49 eV below the conduction-band bottom. It takes more than one electron at once (negative U), and there the charge 0 lies 0.40 eV higher.", "Counting from the valence-band top, the study from r²SCAN's energies, in HSE06's gap of 4.9 eV, has (+1/−1) at 1.53 eV. That puts (+1/−1) 3.39 eV below HSE06's conduction-band bottom.", "At a charge of −1, it has 4 La at 2.62 to 2.93 Å and 3 O at 2.89 to 3.16 Å, and one O atom has moved 2.6 Å away from it. At a charge of +1, it has 4 La at 2.69 to 3.09 Å and 3 O at 2.95 to 3.21 Å, and one O atom has moved 2.8 Å away from it, and two O have formed a bond of 1.43 Å. At a charge of +2, with one unpaired electron and 87% of the atoms' spin on one O, it has 4 La at 2.70 to 3.08 Å and 3 O at 2.98 to 3.18 Å, and one O atom has moved 2.9 Å away from it, and two O have formed a bond of 1.43 Å. At a charge of +3, with two unpaired electrons and 92% of the atoms' spin on three O, it has 4 La at 2.75 to 3.08 Å and 5 O at 3.05 to 3.33 Å, and one O atom has moved 3.1 Å away from it, and two O have formed a bond of 1.28 Å.", "The defect's own relaxation in DD-RSH-CAM gained 2.86 eV at +3, 0.59 eV at +2, 0.08 eV at +1, 0.12 eV at 0 and 0.04 eV at −1.", "The following capture's numbers are only for information, and aren't settled, since one of its two states isn't counted as stable. At a charge of 0 the defect can capture an electron from the conduction-band bottom, which frees 3.89 eV. The atoms then move, by 5.0 amu^½ Å in mass-weighted distance, and give 1.57 eV to phonons, so the emission peaks at 2.31 eV. Of that relaxation, 0.34 eV is the correction for the cell's size, mostly for the ions' polarisation beyond it. The motion and its forces are only those within the cell. By the forces that set off that motion, the phonons' mean energy is 39 meV, and so the Huang–Rhys factor is 41. That makes the band 0.58 eV wide at half its height in the cold, and 0.73 eV at 300 K. The two states' parabolas cross 0.85 eV up, which is the classical barrier to capture without light. Any error in DD-RSH-CAM's gap passes into these energies. This capture is at the level (0/−1), 2.33 eV above the valence-band top and 3.89 eV below the conduction-band bottom. That isn't among the levels above, since the state at a charge of 0 misses being stable by 0.40 eV where it comes nearest. In that state, with one unpaired electron and 83% of the atoms' spin on one O, it has 2 O at 2.53 to 3.07 Å and 4 La at 2.67 to 2.97 Å, and one O atom has moved 2.5 Å away from it.", "Much of the conduction-band bottom lies on La, whose 4f levels r²SCAN misplaces, so the defect's levels are less sure than usual. The study stops at a charge of +3, though the defect may have more electrons to lose. So a level may be missing where the Fermi level is low.", "In our tests on oxides of Zn, Cd or main-group metals, DD-RSH-CAM's gap was usually wider than the measured one, in nine of them by 0.7 eV on average. So this gap may be too wide, and levels may lie nearer one edge or both than is given.", "The search can miss holes that are trapped on separate anions, and the hybrid was given a further start for them only where its notes say so, on one choice of atoms. So a state with several holes may lie lower than any here, by some tenths of an eV or more, which would move or add levels on the valence band's side.", "At a charge of +3, +2, +1 and −1 it has in effect taken one O's site in the first supercell, so the atom without a site is the host's."]}, "run_times": ["HSE06 single point, with a search for lower states, in our DFT code (80 atoms): 20 s on one H100.", "HSE06 relaxation, with a search for lower states, in our DFT code, 4 runs (80 to 81 atoms): 20 to 127 s each on one H100.", "HSE06 band edges of the host in our DFT code (40 atoms): 65 s on 16 vCPUs (Intel Xeon).", "HSE06 relaxation of the host's own cell in our DFT code (40 atoms): 213 s on 8 vCPUs (Intel Xeon).", "HSE06 band edges of the host in our DFT code (40 atoms): 107 s on 8 vCPUs (AMD EPYC).", "HSE06 relaxation, with a search for lower states, in our DFT code, 6 runs (81 atoms): 668 to 2,528 s each on 8 vCPUs (AMD EPYC, Intel Xeon).", "DD-RSH-CAM single point, with a search for lower states, in our DFT code, 2 runs (80 to 81 atoms): 313 to 868 s each on 8 vCPUs (AMD EPYC).", "DD-RSH-CAM relaxation, with a search for lower states, in our DFT code, 7 runs (80 to 81 atoms): 792 to 9,020 s each on 8 vCPUs (AMD EPYC, Intel Xeon).", "DD-RSH-CAM band edges of the host in our DFT code (40 atoms): 56 s on 16 vCPUs (AMD EPYC).", "DD-RSH-CAM relaxation of the host's own cell in our DFT code (40 atoms): 200 s on 8 vCPUs (AMD EPYC).", "DD-RSH-CAM band edges of the host in our DFT code (40 atoms): 292 s on 8 vCPUs (Intel Xeon).", "DD-RSH-CAM relaxation, with a search for lower states, in our DFT code, 3 runs (81 atoms): 39 to 281 s each on one H100.", "HSE06 single point of a reference in our DFT code (2 atoms): 6 s on 8 vCPUs (AMD EPYC).", "r²SCAN single point, with a search for lower states, in our DFT code, 3 runs (80 to 81 atoms): 76 to 185 s each on 8 vCPUs (AMD EPYC, AMD EPYC 9755).", "r²SCAN single point of a reference in our DFT code (2 atoms): 4 s on 8 vCPUs (AMD EPYC)."]}